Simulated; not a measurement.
{"formula": "TaCo2Cu", "space_group": "I4/mmm", "property": "altermagnetism and spin splitting", "method": {"name": "r²SCAN", "program": "dft", "known_error": "Its classing of a given order agreed with a second analysis for all 137 antiferromagnets in our tests, so it is as sure as the calculated order and structure."}, "notes": ["In the calculated order, spins are opposed in all of the Co–Co pairs at 2.84 Å and in none at 2.97 Å. The real crystal's pattern can be another.", "The values leave out spin–orbit coupling.", "The remaining notes are on the crystal's structure and ground state.", "r²SCAN puts the magnetic metals Cr, Fe and Co too low in energy beside many of their compounds, so one that has been made can seem unstable, most of all where that element is among its competing phases.", "r²SCAN can give a metal moments that are too large, or that the real one lacks, and can choose the wrong order."], "values": {"is_altermagnet": false, "largest_spin_moment_within_a_sphere_μB": 1.37}, "structure": {"cell": {"a": 4.204, "c": 5.682}, "sites": [["Ta", "2a", 0, 0, 0], ["Co", "4d", 0, 0.5, 0.25], ["Cu", "2b", 0, 0, 0.5]], "relaxed_in": "r²SCAN", "starting_structure": "a calculated one from the Alexandria database"}, "ground_state": {"method": "r²SCAN", "program": "dft", "energy_above_hull_meV_per_atom": 35, "magnetic_order": "antiferromagnetic"}, "notes_on_the_results": {"notes": ["It isn't an altermagnet, since a translation takes one spin's atoms to the other's, which makes the two spins' bands the same at every k-point. None of the orders that were searched is one.", "The remaining notes are on the crystal's structure and ground state.", "The crystal's relaxation began in space group Fm-3m with 4 atoms in the primitive cell, and didn't keep that symmetry."]}}